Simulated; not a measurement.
{"formula": "In5Sn4Bi", "space_group": "P4/mmm", "property": "plasma frequency and Fermi velocity", "method": {"name": "r²SCAN", "program": "The DFT code and BoltzTraP2 26.3.1", "known_error": "In our tests on 28 metals, its plasma frequencies missed the measured ones by 13% in the median and were mostly too high, most of all in the magnets Fe and FeSn, at 1.7 and 2.6 times the measured."}, "notes": ["BoltzTraP2 interpolated the bands from 8970 irreducible k-points. The sums over the Fermi surface are at 300 K, without spin–orbit coupling. The plasma frequency is Drude's, unscreened. All electrons are taken to have one mean free path λ, which isn't calculated. Correlations that make electrons heavier are left out.", "The remaining notes are on the crystal's structure and ground state.", "r²SCAN puts grey tin, the reference for Sn, about 0.1 eV per atom too far below white tin, the metal (against the real difference in Mehl et al., arXiv:2010.07168). So a metal's formation energy can be about 0.1 eV too high for each Sn atom, as our fit to measured intermetallics also finds, with a wide scatter. That changes its energy above the hull only where elemental Sn is a competing phase."], "values": {"plasma_frequency_eV": 8.55, "rms_fermi_velocity_1e5_m_per_s": 12.4, "resistivity_times_mean_free_path_1e-16_ohm_m2": 8.78, "lowest_plasma_frequency_eV": 7.4, "highest_plasma_frequency_eV": 9.06, "resistivity_times_mean_free_path_along_best_axis_1e-16_ohm_m2": 7.9, "resistivity_times_mean_free_path_along_worst_axis_1e-16_ohm_m2": 11.3}, "structure": {"cell": {"a": 3.554, "c": 21.617}, "sites": [["In", "1a", 0, 0, 0], ["In", "2g", 0, 0, 0.1969], ["In", "2g", 0, 0, 0.393], ["Sn", "2h", 0.5, 0.5, 0.0989], ["Sn", "2h", 0.5, 0.5, 0.2941], ["Bi", "1d", 0.5, 0.5, 0.5]], "relaxed_in": "r²SCAN", "starting_structure": "a calculated one from the Alexandria database"}, "ground_state": {"method": "r²SCAN", "program": "dft", "energy_above_hull_meV_per_atom": 130, "magnetic_order": "none"}, "notes_on_the_results": {"notes": ["The plasma frequency is 9.06 eV in the ab plane and 7.40 along c, with a root mean square of 8.55. On their own k-mesh, these sums have 0.50 states per eV and atom at the Fermi level.", "The resistivity times λ is 7.90 × 10⁻¹⁶ Ω m² in the ab plane and 11.3 along c, with a harmonic mean of 8.78."]}, "run_times": {"this_property": ["r²SCAN single point with band energies (10 atoms, 162 k-points, bands at 45 k-points): 20 s on 4 vCPUs (AMD EPYC).", "r²SCAN single point with band energies, 19 runs (10 atoms, 162 k-points): from 10 s (bands at 100 k-points) to 69 s (bands at 1,495 k-points) on 16 vCPUs (AMD EPYC), summing to 12 min.", "BoltzTraP2, band interpolation and Boltzmann transport, 5 runs (10 atoms): from 18 s (15 bands, 200 irreducible k-points) to 40 s (15 bands, 1,273 irreducible k-points) on 4 vCPUs (AMD EPYC), summing to 2.0 min.", "BoltzTraP2, band interpolation and Boltzmann transport, 2 runs (10 atoms, 15 bands): 75 s (3,510 irreducible k-points) and 9.3 min (8,970 irreducible k-points) on 32 vCPUs (AMD EPYC).", "Together these used 9.0 vCPU-hours."]}}